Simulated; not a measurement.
{"material": "amorphous SiO₂/largely crystalline HfO₂ with an oxide layer of Tl, at 3.6×10¹⁴ cations/cm²", "family": "thinner and thicker dipole layers between amorphous silica and largely crystalline hafnia", "design": {"dopant": "Tl", "codopant": null, "share": 50, "cations": 4}, "added_cations_1e14_per_cm2": {"Tl": 3.63}, "method": "Learned potentials made this structure. NEP89 quenched the two films, and PET-MAD relaxed them, and then, with every mass set to 25 u, melted the middle of the stack at 5000 K, held it at 3200 K for 4.5 ps, cooled it to 1400 K in 9 ps and then to 100 K, and relaxed it. r²SCAN at 500 eV (PAW, Γ point, dipole correction) then relaxed it for up to 12 steps, towards 0.12 eV/Å. Atoms tagged 0 stayed where the potentials put them, and those tagged 2 moved as one body. The undoped stacks' and crystalline oxides' values were calculated beforehand in the DFT code, with the same PAW files. A threshold shift is the vacuum step of a blank, which is the same stack with a layer of HfO₂, less this stack's. The blank's layer has as many cations as this one. What HSE06 adds to the blank is taken from a blank with eight. No cell was tested for whether bonds still join the silica to the hafnia.", "check_against_measurements": "At this dose the method failed its check. With La, Al and Y, mean shifts from the blank were 0.165 V off, where predicting no shift gives 0.166, though the three came out in the measured order. From the stack with no layer, which wasn't the check's zero, they were 0.05 V off. The measured values were interpolated or scaled from other doses, and the other elements and quantities are unchecked at this one. No measured shift was compared for Tl.", "limits": "There is no silicon channel, gate metal or fixed charge, and the layer was put at the interface by hand. The potentials have no explicit long-range electrostatics. PET-MAD's energies favour large dipoles more than r²SCAN's do, so it probably exaggerates differences between layers. The slab's free faces can set its gap. The melt's height is fixed by an assumed volume for each oxide, which the added thickness mostly repeats.", "note": "This is one small glass. Its step scatters from glass to glass by 0.6 to 1.2 V, depending on the layer, so only the mean of many is a prediction. A state's shares are as the DFT code divides it among the atoms, and another division would give other shares.", "zero_of_the_shifts": "The blank only adds HfO₂ to HfO₂, which should shift nothing, yet its vacuum step lies 0.21 ± 0.05 V from that of the stack with no layer, for an unknown cause. So the zero of these shifts is unsure by about that much, and those from the blank were mostly more negative than the measured ones.", "threshold_shift_of_all_cells_V": {"mean": -0.675, "standard_error": 0.078, "cells": 127, "mean_from_the_stack_with_no_layer": -0.463}, "r2SCAN": {"vacuum_step_hafnia_less_silica_eV": -0.62, "slab_gap_eV": 3.795, "highest_filled_state_shares": {"O": 0.62, "Si": 0.01, "Hf": 0.05, "Tl": 0.32}, "lowest_empty_state_shares": {"O": 0.34, "Si": 0.0, "Hf": 0.09, "Tl": 0.57}, "threshold_shift_V": -0.379, "largest_force_left_eV_per_angstrom": 0.747, "dopants": {"Tl": {"effective_coordination_number": 4.09, "oxygen_bond_angstrom": 2.714, "share_of_its_oxygens_on_Si": 0.59, "share_of_its_oxygens_on_Hf": 0.53}}, "Si_O_Si_bridges": 46, "oxygens_on_one_Si": 4, "O_O_bonds": 0}, "structure_from_the_learned_potentials": {"cell_angstrom": [10.5, 10.5, 28.0], "elements": "O O Si O O O O Si Si O O Si O O O Si O O Si Si Si O O Si O O O Si O O Si Si O O O O O Si Si O O O Si Si O O Si O O Si O O O O O O O O O Si O Si Si O O O O Si Si O O Si O Hf O Hf O Hf Hf O O Hf Hf O O O O Hf O O O O O O O Hf O Hf O Hf O Hf O O Hf O O Hf O O O Hf O Hf O O O O O Hf O O O Hf O O O O Hf Hf O Hf Hf Hf O O O Hf O O O O O Hf Tl Tl O Tl Tl O", "tags": "011101000101001110010010000011001100010010101110111010100001101011110111112211121121222211222112111112122111222222221111121112121221121222211222111111", "positions_angstrom": [[2.293, 9.936, 7.309], [7.773, 0.408, 10.083], [5.744, 7.62, 12.113], [3.377, 5.121, 10.956], [10.026, 10.475, 7.515], [9.868, 6.793, 12.284], [7.614, 9.796, 6.206], [3.198, 8.731, 6.715], [0.568, 2.601, 8.783], [3.976, 1.844, 12.913], [9.346, 1.275, 5.418], [3.79, 1.358, 11.367], [1.461, 1.271, 8.79], [9.196, 4.045, 5.549], [5.785, 3.498, 12.687], [6.648, 5.973, 9.842], [7.263, 7.04, 12.782], [6.15, 9.936, 8.362], [1.002, 10.329, 8.209], [7.073, 3.689, 11.808], [3.392, 6.002, 7.591], [3.493, 7.612, 7.868], [8.236, 4.7, 12.404], [0.441, 7.893, 5.915], [5.853, 1.203, 6.4], [0.282, 7.858, 7.556], [1.754, 5.787, 7.658], [6.083, 5.442, 6.857], [8.155, 6.426, 10.336], [5.041, 0.504, 10.697], [0.398, 6.431, 8.367], [9.341, 2.633, 6.338], [6.565, 4.444, 10.408], [3.616, 2.611, 10.342], [2.081, 8.043, 5.643], [0.166, 2.857, 7.241], [4.703, 9.292, 6.233], [3.078, 4.029, 9.815], [6.062, 10.117, 6.745], [10.09, 9.16, 5.334], [3.636, 4.556, 13.537], [6.029, 2.026, 8.861], [3.384, 5.701, 12.454], [9.2, 10.286, 6.109], [0.881, 9.515, 9.59], [1.488, 3.777, 9.447], [1.005, 10.141, 11.08], [9.614, 5.577, 7.771], [10.126, 0.515, 11.425], [4.532, 3.149, 13.915], [9.715, 2.376, 9.667], [6.267, 6.156, 8.3], [4.442, 6.912, 12.757], [4.55, 5.86, 6.39], [2.381, 0.462, 11.39], [10.116, 6.56, 5.403], [7.469, 5.895, 6.084], [5.995, 3.833, 6.861], [8.076, 2.392, 7.318], [6.218, 0.561, 9.562], [6.058, 9.115, 12.531], [9.087, 5.544, 6.194], [8.916, 1.398, 10.693], [3.85, 4.76, 8.561], [1.014, 8.734, 11.899], [1.882, 6.383, 12.467], [5.722, 7.083, 10.591], [0.778, 7.162, 11.558], [6.465, 2.39, 7.343], [7.998, 2.337, 11.66], [0.626, 6.68, 9.977], [8.432, 6.213, 11.925], [6.344, 4.627, 18.923], [8.248, 0.567, 18.545], [4.557, 0.468, 20.657], [8.049, 1.73, 22.236], [0.782, 9.681, 16.816], [1.028, 5.846, 18.354], [3.036, 3.317, 17.111], [6.295, 2.881, 22.665], [3.307, 2.796, 15.193], [7.484, 8.777, 14.078], [9.795, 4.316, 21.133], [8.087, 9.913, 16.933], [4.556, 5.718, 20.651], [9.802, 0.439, 22.61], [1.046, 0.473, 20.652], [4.551, 6.977, 22.233], [8.09, 4.646, 16.875], [5.754, 3.113, 15.085], [9.805, 8.131, 22.663], [8.052, 8.446, 20.85], [4.554, 8.445, 20.844], [6.342, 10.144, 18.952], [4.521, 4.817, 16.91], [4.55, 1.73, 22.236], [2.475, 1.508, 17.807], [4.41, 5.925, 18.595], [9.204, 8.421, 14.895], [6.255, 3.582, 16.962], [5.882, 7.263, 18.522], [1.047, 1.731, 22.235], [4.866, 2.34, 17.816], [1.046, 3.197, 20.843], [1.048, 6.981, 22.23], [2.786, 9.803, 19.08], [7.698, 2.174, 17.45], [9.614, 3.249, 17.213], [6.306, 0.44, 22.607], [4.549, 3.192, 20.841], [2.799, 5.688, 22.595], [9.802, 9.568, 21.136], [8.045, 5.723, 20.652], [2.798, 4.311, 21.131], [8.047, 3.196, 20.845], [1.041, 5.721, 20.65], [9.851, 2.485, 15.399], [2.835, 4.445, 18.994], [6.175, 8.322, 15.31], [9.793, 8.26, 16.899], [2.748, 6.935, 18.219], [2.799, 8.128, 22.661], [10.059, 1.668, 18.372], [4.341, 0.496, 18.467], [9.714, 4.518, 18.949], [6.3, 5.688, 22.609], [0.581, 6.752, 16.512], [6.299, 8.13, 22.666], [6.387, 8.735, 17.272], [6.305, 9.563, 21.139], [8.057, 0.473, 20.654], [1.048, 0.209, 18.473], [8.092, 5.921, 18.521], [6.298, 4.315, 21.135], [9.893, 7.03, 18.693], [9.797, 2.882, 22.663], [2.799, 0.439, 22.603], [8.051, 6.978, 22.237], [2.798, 2.88, 22.661], [4.668, 9.805, 16.984], [9.754, 9.7, 19.008], [1.052, 8.448, 20.839], [9.796, 5.689, 22.605], [2.802, 9.564, 21.136], [8.364, 1.093, 14.655], [1.653, 1.042, 14.587], [1.077, 4.111, 17.057], [0.374, 5.147, 14.614], [2.816, 8.182, 15.914], [7.956, 7.349, 17.138]]}, "structure_after_r2SCAN": {"cell_angstrom": [10.5, 10.5, 28.0], "elements": "O O Si O O O O Si Si O O Si O O O Si O O Si Si Si O O Si O O O Si O O Si Si O O O O O Si Si O O O Si Si O O Si O O Si O O O O O O O O O Si O Si Si O O O O Si Si O O Si O Hf O Hf O Hf Hf O O Hf Hf O O O O Hf O O O O O O O Hf O Hf O Hf O Hf O O Hf O O Hf O O O Hf O Hf O O O O O Hf O O O Hf O O O O Hf Hf O Hf Hf Hf O O O Hf O O O O O Hf Tl Tl O Tl Tl O", "tags": "011101000101001110010010000011001100010010101110111010100001101011110111112211121121222211222112111112122111222222221111121112121221121222211222111111", "positions_angstrom": [[2.293, 9.936, 7.309], [7.737, 0.424, 10.117], [5.58, 7.582, 12.158], [3.315, 5.048, 10.947], [10.026, 10.475, 7.515], [9.766, 6.75, 12.302], [7.614, 9.796, 6.206], [3.198, 8.731, 6.715], [0.568, 2.601, 8.783], [3.788, 1.704, 12.796], [9.346, 1.275, 5.418], [3.697, 1.261, 11.246], [1.461, 1.271, 8.79], [9.196, 4.045, 5.549], [5.763, 3.26, 12.702], [6.55, 6.025, 9.871], [7.098, 7.119, 12.763], [6.15, 9.936, 8.362], [1.002, 10.329, 8.209], [6.972, 3.713, 11.807], [3.392, 6.002, 7.591], [3.493, 7.612, 7.868], [8.049, 4.768, 12.481], [0.441, 7.893, 5.915], [5.853, 1.203, 6.4], [0.282, 7.858, 7.556], [1.754, 5.787, 7.658], [6.083, 5.442, 6.857], [8.046, 6.461, 10.382], [4.991, 0.445, 10.638], [0.398, 6.431, 8.367], [9.341, 2.633, 6.338], [6.428, 4.494, 10.444], [3.57, 2.543, 10.253], [2.081, 8.043, 5.643], [0.166, 2.857, 7.241], [4.703, 9.292, 6.233], [3.063, 3.992, 9.782], [6.062, 10.117, 6.745], [10.09, 9.16, 5.334], [3.452, 4.401, 13.483], [6.029, 2.026, 8.861], [3.251, 5.604, 12.445], [9.2, 10.286, 6.109], [0.815, 9.472, 9.548], [1.471, 3.782, 9.427], [0.919, 10.072, 11.039], [9.614, 5.577, 7.771], [10.093, 0.508, 11.391], [4.064, 2.911, 13.892], [9.708, 2.37, 9.639], [6.267, 6.156, 8.3], [4.319, 6.772, 12.753], [4.55, 5.86, 6.39], [2.327, 0.342, 11.269], [10.116, 6.56, 5.403], [7.469, 5.895, 6.084], [5.995, 3.833, 6.861], [8.076, 2.392, 7.318], [6.202, 0.557, 9.555], [5.739, 9.084, 12.62], [9.087, 5.544, 6.194], [8.899, 1.423, 10.677], [3.85, 4.76, 8.561], [0.909, 8.682, 11.882], [1.763, 6.291, 12.45], [5.58, 7.12, 10.591], [0.664, 7.098, 11.573], [6.465, 2.39, 7.343], [8.026, 2.438, 11.597], [0.568, 6.652, 9.977], [8.277, 6.284, 11.99], [5.585, 4.17, 18.793], [7.498, 0.071, 18.224], [3.818, -0.003, 20.434], [7.31, 1.259, 22.013], [0.223, 9.132, 16.618], [0.334, 5.296, 18.164], [2.341, 2.857, 16.921], [5.556, 2.41, 22.442], [2.711, 2.523, 14.97], [6.98, 8.844, 14.352], [9.057, 3.845, 20.911], [7.053, 9.689, 16.415], [3.818, 5.247, 20.429], [9.064, -0.031, 22.387], [0.307, 0.002, 20.43], [3.812, 6.507, 22.01], [7.308, 4.339, 16.759], [5.227, 2.699, 15.021], [9.066, 7.66, 22.44], [7.314, 7.975, 20.627], [3.815, 7.974, 20.622], [5.616, 9.647, 18.71], [3.81, 4.374, 16.741], [3.811, 1.259, 22.013], [1.763, 0.987, 17.462], [3.668, 5.477, 18.406], [8.675, 8.036, 14.799], [5.561, 3.191, 16.952], [5.223, 6.715, 18.271], [0.308, 1.26, 22.012], [4.127, 1.879, 17.656], [0.307, 2.726, 20.62], [0.31, 6.51, 22.007], [2.057, 9.361, 18.878], [6.986, 1.824, 17.42], [8.854, 2.864, 16.988], [5.567, -0.031, 22.385], [3.81, 2.721, 20.618], [2.06, 5.217, 22.372], [9.063, 9.097, 20.914], [7.306, 5.253, 20.43], [2.059, 3.84, 20.908], [7.308, 2.726, 20.622], [0.302, 5.25, 20.427], [8.921, 2.528, 15.07], [2.118, 3.962, 18.779], [5.596, 7.852, 15.125], [9.288, 7.701, 16.68], [2.017, 6.477, 18.066], [2.061, 7.657, 22.438], [9.341, 1.131, 17.925], [3.603, 0.023, 18.247], [8.998, 4.056, 18.75], [5.561, 5.217, 22.386], [-0.061, 6.141, 16.284], [5.561, 7.659, 22.444], [5.586, 8.259, 17.04], [5.566, 9.092, 20.916], [7.318, 0.002, 20.432], [0.327, -0.259, 18.232], [7.38, 5.591, 18.348], [5.559, 3.844, 20.913], [9.267, 6.525, 18.504], [9.058, 2.411, 22.44], [2.061, -0.032, 22.381], [7.312, 6.507, 22.014], [2.06, 2.409, 22.438], [3.855, 9.315, 16.76], [8.997, 9.228, 18.697], [0.313, 7.977, 20.616], [9.057, 5.218, 22.382], [2.064, 9.093, 20.913], [7.184, 1.401, 14.081], [1.28, 0.42, 14.531], [0.387, 3.564, 16.873], [-0.068, 4.346, 14.249], [2.178, 7.56, 15.646], [7.358, 7.184, 17.127]]}, "run_times": ["melt and quench of 2 cells with the learned potential PET-MAD, 64 runs (150 atoms): 1,851 to 4,333 s each on 4 vCPUs (AMD EPYC, Intel Xeon).", "r²SCAN relaxation, 127 runs (150 atoms): 107 to 1,980 s each on 16 vCPUs (AMD EPYC, Intel Xeon).", "HSE06 single point, 4 runs (150 atoms): 478 to 861 s each on 16 vCPUs (AMD EPYC, Intel Xeon)."]}